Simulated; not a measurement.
{"formula": "TaON", "space_group": "P2_1/c", "property": "Seebeck coefficient against doping and temperature", "of": {"carriers": "electrons"}, "method": {"name": "Boltzmann equation at a constant relaxation time, on r²SCAN's bands with spin–orbit coupling", "program": "Our DFT code and BoltzTraP2 26.3.1", "known_error": "In our only tests with gaps over 1 eV in r²SCAN, on three oxides and TiCoSb, whose gaps reach 2.2 eV, it fell short of all 14 measured coefficients, typically by a third."}, "notes": ["BoltzTraP2 interpolated the bands from 389 k-points that symmetry leaves distinct, and misses further points near the edges by about 1 meV.", "Each mass is that of one parabolic band with as many electrons and the same conductivity or Seebeck coefficient.", "The values without an axis are for grains of all orientations side by side. In so low a symmetry the axes are the conductivity's principal ones, which are found anew at each doping and temperature.", "While one sign of carrier conducts, the coefficient depends on how the relaxation time changes with energy, and not on its length. The second set of values has scattering in proportion to the density of states, which in doped crystals missed measurements by more, nearly always falling short, and sometimes had the wrong sign.", "Doping only moves the Fermi level in the static crystal's bands, which is crude at 10²¹ per cm³. Phonon drag and polarons are left out, and whether the crystal can be so doped or so heated isn't calculated.", "The remaining notes are on the crystal's structure and ground state.", "The gap in r²SCAN is typically 20 to 30% too narrow, by our tests."], "caution": "The crystal's structure or ground state is in some doubt; see the notes after the results.", "values": {"net_doping_per_cm3": [1e+18, 1e+19, 1e+20, 1e+21], "seebeck_coefficient_microvolt_per_K": {"300 K": [-485, -290, -121, -56], "600 K": [-596, -399, -216, -107], "900 K": [-681, -484, -294, -150]}, "seebeck_coefficient_with_scattering_by_density_of_states_microvolt_per_K": {"300 K": [-427, -234, -72, 5], "600 K": [-517, -320, -135, -8], "900 K": [-580, -382, -190, -37]}, "seebeck_coefficient_by_axis_microvolt_per_K": {"best conducting": {"300 K": [-486, -291, -122, -51], "600 K": [-594, -397, -214, -92], "900 K": [-670, -472, -282, -134]}, "second": {"300 K": [-488, -292, -123, -53], "600 K": [-599, -402, -218, -127], "900 K": [-685, -488, -298, -170]}, "third": {"300 K": [-482, -287, -117, -68], "600 K": [-596, -400, -219, -106], "900 K": [-693, -496, -308, -150]}}, "conductivity_over_relaxation_time_1e18_per_ohm_m_s": {"300 K": [0.028, 0.28, 2.6, 18], "600 K": [0.024, 0.24, 2.3, 17], "900 K": [0.02, 0.2, 1.9, 15]}, "conductivity_over_relaxation_time_by_axis_1e18_per_ohm_m_s": {"best conducting": {"300 K": [0.035, 0.35, 3.2, 24], "600 K": [0.03, 0.3, 2.8, 21], "900 K": [0.024, 0.24, 2.3, 17]}, "second": {"300 K": [0.025, 0.25, 2.3, 15], "600 K": [0.022, 0.22, 2.1, 15], "900 K": [0.018, 0.18, 1.7, 14]}, "third": {"300 K": [0.025, 0.24, 2.2, 15], "600 K": [0.021, 0.2, 1.9, 15], "900 K": [0.017, 0.17, 1.7, 13]}}, "fermi_level_above_the_conduction_band_bottom_eV": {"300 K": [-0.08, -0.02, 0.07, 0.26], "600 K": [-0.23, -0.1, 0.03, 0.24], "900 K": [-0.4, -0.23, -0.04, 0.2]}, "conductivity_mass_in_electron_masses": {"300 K": [1.0, 1.0, 1.1, 1.6], "600 K": [1.2, 1.2, 1.2, 1.7], "900 K": [1.4, 1.4, 1.5, 1.9]}, "seebeck_mass_in_electron_masses": {"300 K": [0.94, 0.94, 0.98, 1.9], "600 K": [1.1, 1.1, 1.2, 1.9], "900 K": [1.4, 1.4, 1.5, 2.0]}, "highest_power_factor_over_relaxation_time_1e10_W_per_m_K2_s": {"300 K": 5.7, "600 K": 19, "900 K": 34}, "doping_at_that_power_factor_per_cm3": {"300 K": 1e+21, "600 K": 1e+21, "900 K": 1e+21}, "seebeck_coefficient_at_that_power_factor_microvolt_per_K": {"300 K": -56, "600 K": -107, "900 K": -150}, "with_a_coefficient_of_at_least_100_microvolt_per_K": {"highest_power_factor_over_relaxation_time_1e10_W_per_m_K2_s": {"300 K": 3.8}, "doping_at_that_power_factor_per_cm3": {"300 K": 9e+19}, "seebeck_coefficient_at_that_power_factor_microvolt_per_K": {"300 K": -130}}, "gap_of_these_bands_eV": 2.33}, "structure": {"cell": {"a": 4.971, "b": 5.035, "c": 5.186, "beta": 99.63}, "sites": [["Ta", "4e", 0.2069, 0.0453, 0.2839], ["O", "4e", 0.4378, 0.1742, 0.653], ["N", "4e", 0.0558, 0.744, 0.5211]], "relaxed_in": "r²SCAN", "starting_structure": "a measured one from the Crystallography Open Database"}, "ground_state": {"method": "r²SCAN", "program": "our DFT code", "energy_above_hull_meV_per_atom": 0, "magnetic_order": "none"}, "notes_on_the_results": {"notes": ["The bands have a gap of 2.33 eV, against a gap of 2.34 eV without spin–orbit coupling.", "Within 0.3 eV of their bottom, the conduction bands have minima at the zone-boundary point k = (0.5, 0, 0) (one valley) and at Γ (one valley, 0.23 eV higher). Here k is in the reciprocal axes of the conventional cell. Valleys with a barrier of under 15 meV between them count as one.", "The highest power factor is sought among the dopings of 10¹⁷ to 10²¹ per cm³ that give the coefficient the carriers' own sign, and leave the Fermi level within 0.5 eV of the gap. At 300, 600 and 900 K it is still rising at one of those limits. At 300 K its coefficient is under 100 μV/K in size, so the carriers' own conduction of heat would leave a poor thermoelectric.", "The remaining notes are on the crystal's structure and ground state.", "Only estimates put some other structures of this formula higher, so one may still be lower. They rest partly on a stored DFT result in ABINIT's r²SCAN, shifted by a fit to the scale of our DFT code's r²SCAN, and partly on a structure that a learned potential relaxed, and DFT didn't."]}, "run_times": {"this_property": ["Our DFT code, r²SCAN+SOC single point with band energies, 3 runs (12 atoms, 80 k-points): from 44 s (bands at 47 k-points) to 1.9 min (bands at 295 k-points) on 16 vCPUs (AMD EPYC), summing to 3.5 min.", "BoltzTraP2, band interpolation and Boltzmann transport (12 atoms, 10 bands, 389 irreducible k-points): 6 s on 4 vCPUs (Intel Xeon).", "BoltzTraP2, band interpolation and search for valleys (12 atoms, 10 bands, 389 irreducible k-points): 3 s on 4 vCPUs (Intel Xeon).", "Together these used 56 vCPU-minutes."]}}